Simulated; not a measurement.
{"formula": "La5Sn2Si2", "space_group": "Cmce", "property": "plasma frequency and Fermi velocity", "method": {"name": "r²SCAN", "program": "The DFT code and BoltzTraP2 26.3.1", "known_error": "In our tests on 28 metals, its plasma frequencies missed the measured ones by 13% in the median and were mostly too high, most of all in the magnets Fe and FeSn, at 1.7 and 2.6 times the measured."}, "notes": ["BoltzTraP2 interpolated the bands from 475 irreducible k-points. The sums over the Fermi surface are at 300 K, without spin–orbit coupling. The plasma frequency is Drude's, unscreened. All electrons are taken to have one mean free path λ, which isn't calculated. Correlations that make electrons heavier are left out.", "These are the figures of the magnetic order that is given, and can change much with that order.", "The remaining notes are on the crystal's structure and ground state.", "r²SCAN can give a metal moments that are too large, or that the real one lacks, and can choose the wrong order."], "caution": "The crystal's structure or ground state is in some doubt; see the notes after the results.", "structure": {"cell": {"a": 16.092, "b": 8.312, "c": 8.344}, "sites": [["La", "4a", 0, 0, 0], ["La", "16g", 0.1325, 0.1777, 0.3249], ["Sn", "8d", 0.2082, 0, 0], ["Si", "8f", 0, 0.1077, 0.6081]], "relaxed_in": "r²SCAN", "starting_structure": "a calculated one from the Alexandria database"}, "values": {"plasma_frequency_eV": 1.12, "rms_fermi_velocity_1e5_m_per_s": 2.08, "resistivity_times_mean_free_path_1e-16_ohm_m2": 93.6, "lowest_plasma_frequency_eV": 0.73, "highest_plasma_frequency_eV": 1.36, "resistivity_times_mean_free_path_along_best_axis_1e-16_ohm_m2": 70.3, "resistivity_times_mean_free_path_along_worst_axis_1e-16_ohm_m2": 194, "spin_polarisation_of_current_percent": 19}, "ground_state": {"method": "r²SCAN", "program": "dft", "energy_above_hull_meV_per_atom": 37, "magnetic_order": "ferromagnetic", "kind_of_order_is_decided_in_this_method": false}, "notes_on_the_results": {"notes": ["The plasma frequency is 1.36 eV along c, 1.18 along b and 0.73 along a, with a root mean square of 1.12.", "The resistivity times λ is 70.3 × 10⁻¹⁶ Ω m² along c, 79.0 along b and 194 along a, with a harmonic mean of 93.6.", "The mean plasma frequency is 0.87 eV for the majority spin and 0.71 eV for the minority spin, which add in squares. In these sums the two spins have 0.19 and 0.15 states per eV and atom, with root-mean-square velocities of 2.16 and 1.99 × 10⁵ m/s. With one relaxation time, the current's spin polarisation is 19%, in favour of the majority spin.", "The remaining notes are on the crystal's structure and ground state.", "The magnetic order is undecided, since the lowest states are too close to rank with confidence."]}, "run_times": {"this_property": ["r²SCAN single point with band energies, 7 runs (18 atoms, 180 k-points, spin-polarised): from 49 s (bands at 36 k-points) to 2.5 min (bands at 475 k-points) on 16 vCPUs, summing to 13 min.", "BoltzTraP2, band interpolation and Boltzmann transport, 4 runs (18 atoms): from 4 s (21 bands, 36 irreducible k-points) to 5 s (22 bands, 475 irreducible k-points) on 4 vCPUs (AMD EPYC), summing to 19 s.", "Together these used 3.4 vCPU-hours."]}}